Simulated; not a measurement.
{"formula": "Ba2TiS4", "space_group": "Pnma", "property": "point defect", "of": {"defect": "interstitial H"}, "method": {"name": "r²SCAN+rVV10 supercell at one k-point, searched from several starting structures in PBEsol, corrected for its size, and set against HSE06's band edges", "program": "VASP 6.6.1, with our DFT code for the band edges and the permittivity, and pydefect 0.10.1 for the correction", "known_error": "Hydrogen's levels were 0.07 eV from measured ones on average in eight semiconductors; formation energies were 0.5 eV off for Schottky and Frenkel pairs, nearly all in halides, and a like calculation of neutral oxygen vacancies was 0.8 eV off."}, "notes": ["Charges from +1 to −1 were calculated, in a supercell of 56 atoms whose images lie 11.4 Å apart. There, at one mean-value k-point, away from Γ, VASP relaxed eleven defect structures with PBEsol, and then, with r²SCAN+rVV10, the best at each charge that the defect held. A relaxation stops, often at its first step in the second functional, once it is predicted to gain under 4 meV more in the first or 8 meV in the second, and that gain is counted. One that runs out of steps may have up to 50 meV left. The size correction (after Kumagai and Oba) uses a static permittivity of 12 to 20 by axis.", "Only its likeliest places were calculated, so a lower one may have been missed. Only the nearest neighbours are listed, so longer bonds may be left out. HSE06 often makes so wide a gap too narrow, by a few tenths of an eV or, in the widest, by over 2 eV, so levels may lie further from one edge or both than is given, and one just inside the true gap may be missed. The edges' error also passes into the formation energies of charged states, and of those with a shallow or localised carrier.", "The remaining notes are on the crystal's structure and ground state.", "The gap in r²SCAN+rVV10 is typically 20 to 30% too narrow, by our tests."], "caution": "Some of these results are doubtful; see the notes after them.", "structure": {"cell": {"a": 9.083, "b": 6.815, "c": 12.329}, "sites": [["Ba", "4c", 0.0246, 0.25, 0.1734], ["Ba", "4c", 0.367, 0.25, 0.9168], ["Ti", "4c", 0.2721, 0.25, 0.5737], ["S", "4c", 0.0187, 0.25, 0.9067], ["S", "4c", 0.1927, 0.25, 0.4009], ["S", "8d", 0.1672, 0.5096, 0.6503]], "relaxed_in": "r²SCAN+rVV10", "starting_structure": "a measured one from the Crystallography Open Database"}, "values": {"host_band_gap_eV": 2.96, "stable_charges": [1, -1], "transition_levels": [{"charges": "+1/-1", "above_valence_band_eV": 1.96, "below_conduction_band_eV": 1.0}], "formation_energy_with_fermi_level_at_valence_band_top_eV": {"+1": -0.23, "-1": 3.69}, "formation_energy_with_fermi_level_in_mid_gap_eV": 1.24, "growth_for_these_energies": {"favours_the_defect": "most", "chemical_potentials_from_elements_at_0_K_eV": {"H": -0.71}, "in_equilibrium_with": ["H₂ gas at 1000 K and 1 bar"]}}, "ground_state": {"method": "r²SCAN+rVV10", "program": "our DFT code", "energy_above_hull_meV_per_atom": 0, "magnetic_order": "none"}, "notes_on_the_results": {"notes": ["Aligned by the mean electrostatic potential, HSE06's valence-band top lies 0.33 eV below r²SCAN+rVV10's, and its conduction-band bottom 0.26 eV above r²SCAN+rVV10's, whose gap is 2.37 eV with the supercell's settings. Unless it is said below, a deep level stays put while those edges move, so its depth changes by that edge's shift.", "The level (+1/−1) takes more than one electron at once (negative U), and there the charge 0 lies 0.16 eV higher with its electron self-trapped (and its self-interaction taken out).", "At a charge of +1, it has 1 S at 1.44 Å. At a charge of −1, it has 1 Ti at 1.81 Å and 1 Ba at 2.59 Å.", "The following capture's numbers are only for information, and aren't settled, since one of its two states is never stable. At a charge of 0 the defect can capture a hole from the valence-band top, which frees 2.12 eV. The atoms then move, by 3.6 amu^½ Å in mass-weighted distance, and give 0.49 eV to phonons, so the emission peaks at 1.63 eV. Of that relaxation, 0.18 eV is the correction for the cell's size, mostly for the ions' polarisation beyond it. The motion and its forces are only those within the cell. By the forces that set off that motion, the phonons' mean energy is 48 meV, and so the Huang–Rhys factor is 10. That makes the band 0.36 eV wide at half its height in the cold, and 0.42 eV at 300 K. The two states' parabolas cross 1.4 eV up, which is the classical barrier to capture without light. Any error in HSE06's gap passes into these energies. This capture is at the level (+1/0), 2.12 eV above the valence-band top and 0.84 eV below the conduction-band bottom. That isn't among the levels above, since the state at a charge of 0 misses being stable by 0.16 eV where it comes nearest. In that state the electron traps itself. 81% of its orbital is on one Ti. The Ti's 4 bonds to S, of 2.20 to 2.33 Å, lengthen by between 0.02 and 0.09 Å.", "With the Fermi level at the valence-band top, the formation energy is 1.88 eV at a charge of 0. By these runs that charge is never stable.", "H₂ is taken as no richer than at 1000 K and 1 bar, and all else is at 0 K. Steam and hydrogen's other gaseous compounds are counted only as solids at 0 K, so in a crystal that hydrogen reduces easily the true formation energy is higher. With the Fermi level less than 0.23 eV above the valence-band top its energy is below zero, so it would form until it had pushed the Fermi level back.", "The remaining notes are on the crystal's structure and ground state.", "Learned potentials relaxed some other structures of this formula and put them higher, and DFT didn't calculate them, so one may still be lower."]}, "run_times": {"this_property": ["Our DFT code, r²SCAN single point (28 atoms, 18 k-points): 20 s on 4 vCPUs (AMD EPYC).", "Our DFT code, r²SCAN single point (28 atoms, 48 k-points): 13 s on 16 vCPUs (AMD EPYC).", "Our DFT code, r²SCAN single point with band energies, 2 runs (28 atoms, 18 k-points): 13 s (bands at 19 k-points) and 23 s (bands at 44 k-points) on 16 vCPUs (AMD EPYC).", "Our DFT code, HSE06 single point with band energies (28 atoms, 18 k-points, bands at 1 k-point): 3.7 min on 32 vCPUs (AMD EPYC).", "Our DFT code, r²SCAN single point with band energies (28 atoms, 32 k-points, bands at 4 k-points): 14 s on 16 vCPUs (AMD EPYC).", "Our DFT code, r²SCAN DFPT Γ-point phonons, permittivity and Born charges with their ground state (28 atoms, 24 k-points, further k-points of its own for the field's response): 1.8 min on 16 vCPUs (AMD EPYC).", "pydefect, finite-size charge corrections, 17 runs: 2 to 3 s each on 4 vCPUs (Intel Xeon), summing to 37 s.", "Its runs, timed or not, include those on the perfect crystal, and any on an element, but not those behind its hull of competing phases."]}}